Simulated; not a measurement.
{"formula": "PuOs3B2", "space_group": "P6/mmm", "property": "Mössbauer parameters", "of": {"nucleus": "189Os"}, "method": {"name": "r²SCAN", "program": "dft", "known_error": "These runs use the DFT code's usual PAW data, as the ground state did."}, "notes": ["The parameters are for atoms at rest. Velocities are for the γ ray of 36.2 keV. The coupling is eQVzz, for the ground level's tabulated quadrupole moment Q of +860 mb (Stone, IAEA, INDC(NDS)-0833, 2021).", "The hyperfine field rests on the calculated magnetic order, leaves out its orbital and dipolar parts, which can be as large, and isn't given as a value. It has hardly been tested at this nucleus, and may be several times off.", "The isomer shift is against a source of ¹⁸⁹Ir, from the density at the nucleus by a straight line that is fitted to the measured shifts of 5 sites. So few sites, none of them in an alloy, make the known error itself unsure, and three of them are complex ions, which we calculated in salts of our own choice. We haven't compared this nucleus's calculated couplings with measured ones.", "Spin–orbit coupling is left out, which can move the gradients at and beside Pu and Os. In our tests it moved some heavy elements' by next to nothing, and Bi's in Bi₂Se₃ by over half.", "The gradients are those of the magnetic state, whose order, uneven filling of the orbitals or slight distortion can give a site a gradient or an asymmetry that the structure's symmetry forbids.", "A range runs over a site's atoms, which the magnetic state makes differ.", "The remaining notes are on the crystal's structure and ground state.", "A partly filled 5f shell has several states in r²SCAN, and a calculation can end in one that is up to 0.1 eV per atom above the lowest, with another gap and another ranking of the magnetic orders. In our tests, r²SCAN's volumes for metals with moments on plutonium ran from 6% too small to 10% too large.", "The ground state's moments on plutonium are the spins alone, without the orbital moments that spin–orbit coupling brings. The real moments on plutonium, and their order, may be quite different, and in many such metals they vanish.", "DFT can miss strong correlation in the 5f bands of plutonium, so the real states at the Fermi level may be quite different.", "r²SCAN can give a metal moments that are too large, or that the real one lacks, and can choose the wrong order."], "structure": {"cell": {"a": 5.569, "c": 2.967}, "sites": [["Pu", "1a", 0, 0, 0], ["Os", "3g", 0.5, 0, 0.5], ["B", "2c", "1/3", "2/3", 0]], "relaxed_in": "r²SCAN", "starting_structure": "a calculated one from the Materials Project"}, "values": {"sites": {"Os": {"isomer_shift_mm_per_s": {"from": -0.18, "to": -0.16}, "quadrupole_coupling_mm_per_s": 13.23, "Vzz_1e21_V_per_m2": 18.6, "asymmetry": {"from": 0.4, "to": 0.45}, "Vzz_axis": "at right angles to c", "contact_hyperfine_field_T": null}}}, "ground_state": {"method": "r²SCAN", "program": "dft", "energy_above_hull_meV_per_atom": 34, "magnetic_order": "antiferromagnetic"}, "notes_on_the_results": {"notes": ["At Os the calculation gives a contact hyperfine field of zero.", "By Löwdin's projections in the DFT code, Os's d orbitals hold 6.84 electrons, and dxy + dx²−y² − (dxz + dyz)/2 − dz² is −0.31, with z along the axis of Vzz. These counts move charge from anions to cations, so they compare only between sites with like neighbours, and to about 0.03 electron. A positive imbalance makes Vzz more positive, but uneven p orbitals, which aren't counted, often outweigh it."]}, "run_times": {"this_property": ["r²SCAN single point with electric field gradients (12 atoms, 1,152 k-points, spin-polarised): 74 s on 16 vCPUs (Intel Xeon).", "r²SCAN single point with electric field gradients on a coarser k-mesh as a check (12 atoms, 576 k-points, spin-polarised): 2.3 min on 4 vCPUs (Intel Xeon).", "r²SCAN single point (12 atoms, 1,000 k-points, spin-polarised): 70 s on 16 vCPUs (AMD EPYC).", "Together these used 48 vCPU-minutes."]}}